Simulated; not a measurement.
{"formula": "Rb3YAc2S6", "space_group": "C2/m", "property": "relaxed structure and formation energy", "method": {"name": "r²SCAN+rVV10", "program": "dft", "known_error": "On compounds with a large volume per atom in our tests, it missed measured formation enthalpies by 0.06 eV per atom and volumes by 1.7% on average."}, "notes": ["A learned potential took the relaxation's first steps, and DFT finished it. No distortion of lower symmetry was looked for, except any that an order of spins or orbitals brings, so the crystal may be unstable against one.", "The values with spin–orbit coupling rest on a further run, with no atom moved. All the others leave it out.", "The hull is built from a list of measured and predicted phases of these elements, in the same method. Most of those were relaxed by a learned potential and then loosely by DFT, which in a few left the potential's cell as it was.", "In our tests the cohesive energies of 22 transition metals missed by 0.4 eV per atom on average, and a compound carries its elements' errors in proportion.", "A label such as Rb1 counts that element's sites, in the structure's order.", "The formation energy is relative to bcc Rb, hcp Y (ferromagnetic in r²SCAN+rVV10, unlike the real metal; the moments lower that metal by about 40 meV per Y atom), fcc Ac and orthorhombic S₈.", "Our list of phases has no other structure of this formula, so none was compared.", "Actinium has no stable isotope, so this crystal is radioactive.", "The gap in r²SCAN+rVV10 is typically 20 to 30% too narrow, by our tests."], "values": {"formation_energy_eV_per_atom": -2.168, "energy_above_hull_meV_per_atom": 15, "cohesive_energy_eV_per_atom": 4.92, "band_gap_eV": 2.99, "gap_is_direct": false, "least_direct_gap_eV": 3.11, "density_g_per_cm3": 4.48, "volume_Å3_per_atom": 30.64, "magnetic_order": "none", "formation_energy_with_spin_orbit_eV_per_atom": -2.167, "band_gap_with_spin_orbit_eV": 2.93, "least_direct_gap_with_spin_orbit_eV": 3.04, "dimensions_of_bonding": 3, "is_polar": false, "nearest_neighbours_Å": {"Y–S": 2.8, "Ac–S": 2.99, "Rb–S": 3.32}, "neighbours": {"Rb1": "6 S (4 at 3.32 and 2 at 3.48 Å) [RbS₆ octahedron, angles 75 to 105°]", "Rb2": "6 S (2 at 3.32, 2 at 3.33 and 2 at 3.47 Å) [RbS₆ octahedron, angles 75 to 102°]", "Y": "6 S at 2.80 Å [YS₆ octahedron]", "Ac": "6 S at 2.99 Å [AcS₆ octahedron, angles 81 to 96°]", "S1": "1 Y at 2.80 Å, 2 Ac at 2.99 Å and 3 Rb (2 at 3.33 and 1 at 3.48 Å)", "S2": "1 Y at 2.80 Å, 2 Ac at 2.99 Å and 3 Rb (2 at 3.32 and 1 at 3.47 Å)"}, "lowest_mixture_of_other_formulas": [{"formula": "RbAcS2", "space_group": "R-3m", "share_of_atoms": 0.667, "formation_energy_eV_per_atom": -2.184, "structure_is_by_analogy": true}, {"formula": "RbYS2", "space_group": "R-3m", "share_of_atoms": 0.333, "formation_energy_eV_per_atom": -2.182, "structure_is_from": "the Materials Project"}], "energy_above_that_mixture_meV_per_atom": 15}, "structure": {"cell": {"a": 7.462, "b": 12.925, "c": 8.022, "beta": 108.11}, "sites": [["Rb", "2a", 0, 0, 0], ["Rb", "4g", 0, 0.332, 0], ["Y", "2d", 0, 0.5, 0.5], ["Ac", "4h", 0, 0.1665, 0.5], ["S", "4i", 0.2538, 0, 0.702], ["S", "8j", 0.2243, 0.343, 0.702]], "relaxed_in": "r²SCAN+rVV10", "before_relaxation": {"source": "a calculated one from the Alexandria database", "space_group": "C2/m", "cell": {"a": 7.515, "b": 13.018, "c": 8.126, "beta": 107.98}, "sites": [["Rb", "2a", 0, 0, 0], ["Rb", "4g", 0, 0.3333, 0], ["Y", "2d", 0, 0.5, 0.5], ["Ac", "4h", 0, 0.1666, 0.5], ["S", "4i", 0.2516, 0, 0.6985], ["S", "8j", 0.2238, 0.3426, 0.699]]}}, "notes_on_the_results": {"notes": ["Through its 6 S, Y shares edges with 6 Ac. Through its 6 S, Ac shares edges with 3 Y and 3 Ac. That count leaves out Rb.", "No moments survive from a start with parallel spins.", "The band gap is indirect, from Γ to the zone-boundary point k = (0, 1, 0). The least direct gap lies at the zone-boundary point k = (0.5, 0.5, −0.5). Here k is in the reciprocal axes of the conventional cell."]}, "run_times": {"relaxation_and_ground_state": ["The learned potential PET-MAD, first guess at the structure, which DFT may not use (12 atoms): 9 s on 4 vCPUs (Intel Xeon).", "r²SCAN+rVV10 single point, 2 runs (12 atoms, 3×3×3 k-mesh): 25 s and 71 s (spin-polarised) on 4 vCPUs (Intel Xeon).", "r²SCAN+rVV10 single point (12 atoms, 5×5×5 k-mesh): 13 s on 16 vCPUs (AMD EPYC).", "r²SCAN+rVV10 relaxation (12 atoms, 3×3×3 k-mesh, 5 steps): 48 s on 16 vCPUs (Intel Xeon).", "r²SCAN+rVV10 single point with band energies, 3 runs (12 atoms, 3×3×3 k-mesh): from 17 s (bands at 34 k-points) to 29 s (bands at 77 k-points) on 16 vCPUs (Intel Xeon), summing to 69 s.", "r²SCAN+rVV10+SOC single point with band energies (12 atoms, 3×3×3 k-mesh, bands at 11 k-points): 69 s on 16 vCPUs (Intel Xeon).", "Together these used 60 vCPU-minutes."]}}